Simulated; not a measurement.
{"fragment": "SiCl4", "formula": "SiCl4", "covered_by": "Cl*, 12 in the cell, or 7.6 a nm²", "face": "MnP-type RhSi(011)", "about": "Part of a network of reactions for the thermal atomic layer deposition of RhSi on itself. The slab was cut from the crystal at rev-vdW-DF2's lattice (a = 5.570, b = 3.107, c = 6.393 Å), and is 7.0 Å thick, with its lowest 50% of atoms held and Si outermost. In rev-vdW-DF2 it had the lowest surface energy of 38 endings of 9 low-index faces that aren't polar, each in its smallest cell, at chemical potentials midway between those of the film's equilibria with its two neighbouring solids. In rev-vdW-DF2's tests of this slab with Cl, CO and an adatom, a finer k-mesh than the energies' moved an energy of adsorption by up to 0.02 eV (1.2%), and more held layers by 0.05 eV (3.8%), where the percentages are of those energies' mean size. The film is taken to be this form of the crystal, though it may grow in another, or be amorphous.", "method": "Plane-wave PAW DFT in our DFT code. rev-vdW-DF2 made the structures and vibrations, from starts that learned potentials proposed, and r²SCAN+rVV10, optB88-vdW and RPBE are single points on those structures. optB88-vdW is close kin to rev-vdW-DF2, so their agreement shows little. RPBE has no dispersion, so it binds large fragments too weakly, to the slab and to each other. A star marks what is adsorbed. Energies are electronic, with no zero-point energy unless they say so. PET-MAD ran with D3 dispersion. The slab is Rh48Si48, with its lowest 48 atoms held, in a cell of 1.58 nm² by 27.5 Å, with a dipole correction. Its k-mesh is 2×2 shifted for structures and 2×2 shifted for energies, which are extrapolated from a Gaussian smearing of 0.2 eV. Each energy had a search for lower electronic states. rev-vdW-DF2's also tested for a magnet, and the other methods have spin only where it found one. In a bond or a structure the slab's atoms are marked (s) and the layer's (l), and z is from the slab's highest atom under the layer alone. Atoms count as bonded within 1.22 times the sum of their covalent radii plus 0.1 Å, and hollows of different stacking aren't told apart. Wavenumbers are with the slab held still, so by the reduced mass the stretch of a bond to one of its atoms is too low, by up to about half where that atom is much the lighter. The layer is held still too, so the stretch of a heavy atom's bond to one of its light atoms can be several times too low. The layer's copies are spectators, and whatever the equation names is added to them. Every structure has that same count, which stay whole on the slab but are arranged anew, and its energy is taken against the layer alone, as its own search arranged it, which needn't be the lowest way. What is added can squeeze the spectators into the rest of a small cell, which can cost more than on a wide face at this coverage. Only a metal atom that is added, bare or in a complex, may bond to spectators, and not if one of its ligands is their like. Any other bond to one counts as another species, and so as another step. Whether such a layer would form, or last at a process's temperature, isn't tested here.", "the_layer_alone_in_rev-vdW-DF2": {"copies_by_their_bonds": {"Cl to 1 Si": 8, "Cl to 2 Rh": 4}}, "known_errors": ["Against 9 binding energies of H, O and small molecules on Ru, Rh and Ir, derived from measurements, the mean absolute error was 0.33 eV (29% of the mean size) in rev-vdW-DF2, 0.49 (43%) in r²SCAN+rVV10, 0.33 (29%) in optB88-vdW and 0.29 (25%) in RPBE. In rev-vdW-DF2, all of them were too strong. RPBE's error is mostly that of NH₃ and two alkanes, which it binds too weakly or not at all. In rev-vdW-DF2, 7 differences between them of over 0.2 eV (0.61 on average) were 25% off, and 100% had the right sign. So rev-vdW-DF2 missed our pass mark (0.2 eV and 25%, with differences under 50% off and 85% right in sign). Trends between faces are barely tested. No measured case had a halogen, a precursor or a large ligand, or was on Mo or a compound.", "That check is of clean faces. Among spectators only two values were checked, water's binding among O on Ru and CO's barrier to burning among O on Rh (with 0.44 of a layer, against the measured 0.5), and the mean absolute error was 0.18 eV (20% of the mean size) in rev-vdW-DF2, 0.33 (37%) in r²SCAN+rVV10, 0.18 (21%) in optB88-vdW and 0.27 (30%) in RPBE. These are too few for a pass.", "A lower arrangement may exist. A fragment that is no step's reactant has seldom had such a start.", "Of 161 random states and tops on covered faces, a search twice as long from another seed found one lower by over 0.1 eV for 29 (18%), by 1.12 eV at most, and only a higher one for 25. It found one for 1 of the 2 that had none.", "In 14 random cases with no spin in the narrower cells, VASP's r²SCAN+rVV10 gave the saddles' heights over their two ends within 0.008 eV of this program's on average (1.0% of their mean size), and 0.04 eV at worst."], "search": "The learned potential PET-MAD relaxed 56 starts, and then 32 changes to the lowest. The starts brought the free molecule down onto the layer or into a hole in it, or took its poses from the clean face, so a lower form may lie behind a barrier. Another learned potential relaxed the lowest again. DFT relaxed 4 of the proposed structures.", "reaction": "SiCl4(g) → SiCl4*", "its_energy_eV": {"covered": {"rev-vdW-DF2": -0.33, "r²SCAN+rVV10": -0.36, "optB88-vdW": -0.47, "RPBE": 0.18, "range": "0.65 eV, 194% of their mean size (0.14 eV without RPBE)", "signs": "differ, but only by RPBE's"}, "clean": {"rev-vdW-DF2": -0.43, "r²SCAN+rVV10": -0.51, "optB88-vdW": -0.56, "RPBE": 0.28}}, "rise_from_the_clean_face_eV": {"rev-vdW-DF2": 0.1, "r²SCAN+rVV10": 0.15, "optB88-vdW": 0.09, "RPBE": -0.1, "range": "0.25 eV, 227% of their mean size (0.06 eV without RPBE)", "signs": "differ, but only by RPBE's"}, "in_rev-vdW-DF2": {"bonded": "it lies clear of the slab", "bonded_on_the_clean_face": "no bond to the slab", "bonds_to_the_slab_Å": "none, and the nearest contact is 5.06 Å", "own_bonds_Å": {"Cl1–Si2": 2.04, "Si2–Cl3": 2.04, "Si2–Cl4": 2.04, "Si2–Cl5": 2.04}, "bader_charge_e": 0.01, "bader_charges_e": {"Cl1": -0.71, "Si2": 2.87, "Cl3": -0.72, "Cl4": -0.72, "Cl5": -0.71}, "work_function_eV": {"the_layer_alone": 6.03, "with_it": 6.02}, "wavenumbers_cm-1": "8 13 20 27 36 38 139 141 207 207 208 396 584 585 591", "to_the_nearest_spectators_Å": ["Cl1–Cl(l) 3.57", "Cl1–Cl(l) 3.66", "Cl4–Cl(l) 3.67"], "structure_Å": "Cl1 0.00 0.00 4.21; Si2 0.80 1.54 5.28; Cl3 1.34 0.87 7.12; Cl4 -0.59 3.01 5.47; Cl5 2.44 2.27 4.32; Cl(l) 1.37 1.07 1.09; Cl(l) -0.80 -1.76 1.11; Cl(l) -0.15 4.24 2.04"}, "run_times": ["a search for a fragment's layers with the learned potential PET-MAD (116 atoms): 2,883 s on 16 vCPUs (AMD EPYC).", "anneals by molecular dynamics, and relaxations with a learned potential, and not DFT (108 atoms): 26 s on one shared H100.", "relaxations with a learned potential, and not DFT, 2 runs (108 to 113 atoms): 1 s each on one shared H100.", "rev-vdW-DF2 relaxation of a slab in our DFT code, 8 runs (108 to 113 atoms): 94 to 544 s each on 16 vCPUs (AMD EPYC, Intel Xeon).", "rev-vdW-DF2 single point on a slab in our DFT code, with a search for lower electronic states, 4 runs (108 to 113 atoms): 49 to 328 s each on 16 vCPUs (AMD EPYC).", "a search for a fragment's poses with the learned potential PET-MAD (101 atoms): 840 s on 16 vCPUs (AMD EPYC).", "a search for a fragment's poses among spectators with the learned potential PET-MAD (113 atoms): 362 s on 16 vCPUs (AMD EPYC).", "r²SCAN+rVV10 single point on a slab in our DFT code, with a search for lower electronic states, 2 runs (108 to 113 atoms): 180 to 192 s each on 16 vCPUs (AMD EPYC).", "optB88-vdW single point on a slab in our DFT code, with a search for lower electronic states, 2 runs (108 to 113 atoms): 38 to 40 s each on 16 vCPUs (AMD EPYC).", "RPBE single point on a slab in our DFT code, with a search for lower electronic states, 2 runs (108 to 113 atoms): 30 to 71 s each on 16 vCPUs (AMD EPYC, Intel Xeon).", "rev-vdW-DF2 force constants of an adsorbate by finite differences in our DFT code (113 atoms): 942 s on 16 vCPUs (Intel Xeon)."]}